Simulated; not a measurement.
{"formula": "Rb2ReO4", "space_group": "C2/m", "property": "relaxed structure and formation energy", "method": {"name": "r²SCAN", "program": "dft", "known_error": "On oxides and halides in our tests, it missed measured formation enthalpies by 0.07 eV per atom and volumes by 1% on average. Its competing phases and elements may have used any of our builds. Put on one zero, their energies agreed within 0.13 meV per atom in nine of ten, but about one magnetic run in fifty ended in another state."}, "notes": ["The values with spin–orbit coupling rest on a further run, with no atom moved and the spins started along c. All the others leave it out.", "The hull is built from a list of measured and predicted phases of these elements, in the same method. Most of those were relaxed by a learned potential and then loosely by DFT, which in a few left the potential's cell as it was.", "In our tests the cohesive energies of 22 transition metals missed by 0.4 eV per atom on average, and a compound carries its elements' errors in proportion.", "A label such as Rb1 counts that element's sites, in the structure's order.", "The formation energy is relative to bcc Rb, hcp Re and O₂ molecules.", "Its gap is called direct or indirect in the zone of the magnetic cell, which is twice as large as the crystal's primitive cell and folds its bands.", "r²SCAN can choose the wrong magnetic order, or give one to a crystal that really has none."], "caution": "Some of these results are doubtful; see the notes after them.", "values": {"formation_energy_eV_per_atom": -1.925, "energy_above_hull_meV_per_atom": 23, "cohesive_energy_eV_per_atom": 4.84, "band_gap_eV": 1.14, "gap_is_direct": true, "least_direct_gap_eV": 1.14, "density_g_per_cm3": 4.9, "volume_Å3_per_atom": 20.38, "magnetic_order": "antiferromagnetic", "kind_of_order_is_decided_in_this_method": true, "net_moment_μB_per_formula_unit": 0.0, "formation_energy_with_spin_orbit_eV_per_atom": -1.916, "band_gap_with_spin_orbit_eV": 1.11, "dimensions_of_bonding": 3, "is_polar": false, "nearest_neighbours_Å": {"Re–O": 1.78, "Rb–O": 2.82}, "neighbours": {"Rb1": "8 O at 2.89 to 3.27 Å", "Rb2": "8 O at 2.82 to 3.27 Å", "Re": "4 O (3 at 1.78 and 1 at 1.79 Å) [ReO₄ tetrahedron, angles 102 to 127°]", "O1": "1 Re at 1.79 Å and 4 Rb (1 at 2.89, 1 at 2.93 and 2 at 3.27 Å)", "O2": "1 Re at 1.78 Å and 4 Rb (1 at 2.86, 1 at 2.89 and 2 at 3.27 Å)", "O3": "1 Re at 1.78 Å and 4 Rb at 2.82 to 3.22 Å"}, "shortest_distances_of_other_pairs_Å": {"Rb–Rb": 3.56, "Rb–Re": 3.6}, "lowest_mixture_of_other_formulas": [{"formula": "Rb4Re2O9", "space_group": "C2/c", "share_of_atoms": 0.612, "formation_energy_eV_per_atom": -2.002, "structure_is_by_analogy": true}, {"formula": "Rb3ReO5", "space_group": "P3_121", "share_of_atoms": 0.367, "formation_energy_eV_per_atom": -1.967, "structure_is_by_analogy": true}, {"formula": "Re", "share_of_atoms": 0.02}], "energy_above_that_mixture_meV_per_atom": 23}, "structure": {"cell": {"a": 13.171, "b": 6.303, "c": 7.742, "beta": 117.4}, "sites": [["Rb", "4i", 0.013, 0, 0.2394], ["Rb", "4i", 0.3446, 0, 0.2533], ["Re", "4i", 0.3244, 0, 0.7729], ["O", "4i", 0.1717, 0, 0.6493], ["O", "4i", 0.4176, 0, 0.6635], ["O", "8j", 0.1456, 0.2533, 0.1023]], "relaxed_in": "r²SCAN", "before_relaxation": {"source": "a calculated one, made by putting other elements into a structure from the Materials Project or the Crystallography Open Database and relaxing it with the learned potential PET-OMat", "space_group": "C2/m", "cell": {"a": 13.358, "b": 6.494, "c": 7.879, "beta": 117.52}, "sites": [["Rb", "4i", 0.0145, 0, 0.2419], ["Rb", "4i", 0.3414, 0, 0.2534], ["Re", "4i", 0.3258, 0, 0.7739], ["O", "4i", 0.1731, 0, 0.6534], ["O", "4i", 0.418, 0, 0.6638], ["O", "8j", 0.1443, 0.2559, 0.1041]]}}, "notes_on_the_results": {"notes": ["DFT reaches this structure both by itself and after a learned potential has taken the relaxation's first steps. No distortion of lower symmetry was looked for, except any that an order of spins or orbitals brings, so the crystal may be unstable against one.", "Another structure of this formula, one built by analogy with a form of Rb₂MnO₄, in space group Pnma, lies 2 meV per atom above the crystal, which counts as a tie, and has nearly the same volume.", "Where a spin is spread over several atoms, as here, the gap in r²SCAN was typically about half of HSE06's in our tests."]}, "run_times": {"relaxation_and_ground_state": ["r²SCAN single point, 7 runs (14 atoms): from 17 s (36 k-points, spin-polarised) to 39 s (48 k-points, spin-polarised, light settings) on 4 vCPUs (Intel Xeon), summing to 2.6 min.", "r²SCAN single point, 13 runs (spin-polarised): from 7 s (28 atoms, 24 k-points, light settings) to 41 s (28 atoms, 72 k-points) on 16 vCPUs, summing to 3.1 min.", "r²SCAN relaxation, 2 runs (14 atoms, spin-polarised): 13 s (36 k-points, 6 steps) and 45 s (72 k-points, 9 steps) on 16 vCPUs (Intel Xeon).", "r²SCAN single point with band energies, 3 runs (28 atoms, spin-polarised): from 16 s (12 k-points, bands at 10 k-points) to 55 s (72 k-points, bands at 58 k-points) on 16 vCPUs (Intel Xeon), summing to 1.8 min.", "r²SCAN+SOC single point with band energies (28 atoms, 12 k-points, bands at 10 k-points): 34 s on 16 vCPUs (Intel Xeon).", "Together these used 1.9 vCPU-hours."]}}